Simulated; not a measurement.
{"formula": "Sr3CaMn2FeO10", "space_group": "I4mm", "property": "orbital make-up of the electronic states", "method": {"name": "r²SCAN+U (U = 1.7 eV on Mn and 2.5 eV on Fe), with Löwdin's projections of the states", "program": "our DFT code", "known_error": "In our tests on eleven compounds of Cr to Ni, VASP's U, which acts on other orbitals than our DFT code's, gave the d states 1 to 9 points more of the valence edge, in one made the lowest empty state another band's, and moved the d states' centre up by up to 0.4 eV and the anion's p down by up to 0.6 in the five where those were compared, while another choice of orbitals often changes a share by 10 to 60% of itself."}, "notes": ["Our DFT code projects the states on free atoms' orbitals, made orthogonal by Löwdin's method, and our own script averages over energy, so counts and shares are approximate.", "A shell's centre is the mean energy of the middle 80% of its filled states, over all its element's atoms, and its marks are the means around their 10% and 90% points. Its count includes its share of the bonds, so a formally empty shell has one too.", "What a shell has below the lowest energy that is counted, as in the 2s bands of N, O and F, is left out, so its count can be short.", "Energies are from the Fermi level, and states are counted down to −12 eV. A shell may have gaps between its marks, so its centre is a mean and needn't be a level. Weight in a distant band can pull a mark far out, and the centre too.", "The U lowers the filled states of the shell that it acts on and raises the empty ones, so these figures depend on its size.", "Densities of states are of both spins, and are converged to about 5%, except beside narrow peaks and in dips. Those at the Fermi level are averaged over about 0.1 eV, so beside a steep edge they take in its tail.", "The rest of the states lies in shells that aren't named, such as most elements' outer s, or in no orbital, as between the atoms. Most metals' empty p shells aren't projected on, so their neighbours' counts and shares take in part of that weight.", "The empty d shells of Sr and Ca are projected on for the shares, and not for the counts.", "The d shells of Sr and Ca are wide enough to take in part of the neighbours' states, so their weight at the Fermi level can be too high.", "The remaining notes are on the crystal's structure and ground state.", "r²SCAN+U can choose the wrong magnetic order, or give one to a crystal that really has none."], "caution": "The crystal's structure or ground state is in some doubt; see the notes after the results.", "values": {"filled_shells": {"Mn 3d": {"electrons_per_atom": 4.8, "centre_eV": -4.36, "lower_mark_eV": -5.9, "upper_mark_eV": -1.3}, "Fe 3d": {"electrons_per_atom": 5.6, "centre_eV": -5.95, "lower_mark_eV": -7.3, "upper_mark_eV": -2.2}, "O 2p": {"electrons_per_atom": 5.1, "centre_eV": -2.56, "lower_mark_eV": -5.3, "upper_mark_eV": -0.8}}, "states_at_the_fermi_level_per_eV_per_atom": 0.12, "mean_states_per_eV_per_atom_in_ranges_from_the_fermi_level": {"−1.5 to 0 eV": 0.72, "−0.3 to 0 eV": 0.14, "0 to 0.3 eV": 0.081, "0 to 1.5 eV": 0.074}, "shares_at_the_fermi_level_percent": {"O 2p": 67, "Fe 3d": 15, "Mn 3d": 12, "the rest": 5}, "states_at_the_fermi_level_per_eV_per_atom_of_its_element": {"Sr 4d": 0.003, "Ca 3d": 0.007, "Mn 3d": 0.12, "Fe 3d": 0.31, "O 2p": 0.14}}, "structure": {"cell": {"a": 3.8, "c": 27.49}, "sites": [["Sr", "2a", 0, 0, 0], ["Sr", "2a", 0, 0, 0.1339], ["Sr", "2a", 0, 0, 0.2736], ["Ca", "2a", 0, 0, 0.4044], ["Mn", "2a", 0, 0, 0.5618], ["Mn", "2a", 0, 0, 0.8457], ["Fe", "2a", 0, 0, 0.7037], ["O", "2a", 0, 0, 0.4924], ["O", "2a", 0, 0, 0.633], ["O", "2a", 0, 0, 0.7751], ["O", "2a", 0, 0, 0.9132], ["O", "4b", 0, 0.5, 0.0639], ["O", "4b", 0, 0.5, 0.2041], ["O", "4b", 0, 0.5, 0.346]], "relaxed_in": "r²SCAN+U (U = 1.7 eV on Mn and 2.5 eV on Fe)", "starting_structure": "a calculated one from the Materials Project"}, "ground_state": {"method": "r²SCAN+U", "program": "our DFT code", "energy_above_hull_meV_per_atom": 28, "magnetic_order": "ferromagnetic", "kind_of_order_is_decided_in_this_method": false}, "notes_on_the_results": {"notes": ["Within 1.5 eV of the Fermi level the density of states, per eV and atom and averaged over about 0.1 eV, is highest (1.22) at −1.05 eV. It stays above half of that from −2.33 to −0.68 eV, which reaches beyond those 1.5 eV. Within 1.5 eV of the Fermi level it is lowest (0.054) at +0.20 eV.", "The remaining notes are on the crystal's structure and ground state.", "The magnetic order is undecided, since the lowest states are too close to rank with confidence.", "The Fe ions lie on a symmetry axis and, by a rough count from the net moment, may have their d level partly filled, and no run started from a Jahn–Teller distortion that alternates from ion to ion. So r²SCAN+U could have missed a gap that needs such a distortion, or an order of the orbitals or charges.", "The electrons with a U may settle in several states, and this is the lowest that a search found in this cell.", "The crystal comes out as a metal with its U, which suits insulators: a U favours moments, and an order of charges or orbitals that would open a gap can be missed."]}, "run_times": {"this_property": ["Our DFT code, r²SCAN+U single point with density of states, 2 runs (17 atoms, 10×10×10 k-mesh, 18×18×18 k-mesh for the density of states, spin-polarised): 4.4 to 7.7 min each on 16 vCPUs (AMD EPYC).", "Of these, the runs added for the analysis of the shells (methods run: r²SCAN+U) used 71 vCPU-minutes.", "Of these, the runs added for the analysis of the Fermi level (methods run: r²SCAN+U) used 2.1 vCPU-hours.", "A calculation may also rest on runs that weren't added for it."]}}